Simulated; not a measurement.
{"step": "SiH2F2* → SiH2F* + F*", "face": "ZrSi₂(021)", "about": "Part of a network of reactions for the thermal atomic layer deposition of ZrSi2 on itself. The slab was cut from the crystal at rev-vdW-DF2's lattice (a = 3.698, b = 14.789, c = 3.674 Å), and is 8.9 Å thick, with its lowest 56% of atoms held and Si outermost. In rev-vdW-DF2 it had the lowest surface energy, by only 2.8%, of 36 endings of 9 low-index faces that aren't polar, each in its smallest cell, at chemical potentials midway between those of the film's equilibria with its two neighbouring solids. In rev-vdW-DF2's tests of this slab with Cl, CO and an adatom, a finer k-mesh than the energies' moved an energy of adsorption by up to 0.02 eV (1.3%), a wider cell (where the site was the same) by 0.03 eV (2.3%), and more held layers by 0.10 eV (7.1%), where the percentages are of those energies' mean size. By rev-vdW-DF2's static energies this ending would take up more Si even at the film's Si-poor limit, so a lone fragment here binds to a face that would probably be partly covered.", "method": "Plane-wave PAW DFT in our DFT code. rev-vdW-DF2 made the structures and vibrations, from starts that learned potentials proposed, and r²SCAN+rVV10, optB88-vdW and RPBE are single points on those structures. optB88-vdW is close kin to rev-vdW-DF2, so their agreement shows little, and RPBE has no dispersion, so it binds large fragments too weakly. A star marks what is adsorbed. Each fragment is alone in its cell on a clean face, where a film that grows is crowded and rough. Energies are electronic, with no zero-point energy unless they say so. The slab is Zr18Si36, with its lowest 30 atoms held, in a cell of 0.92 nm² by 25 Å, with a dipole correction. Its k-mesh is 2×2 shifted for structures and 3×3 for energies, which are extrapolated from a Gaussian smearing of 0.2 eV. Each energy had a search for lower electronic states. rev-vdW-DF2's also tested for a magnet, and the other methods have spin only where it found one. Wavenumbers are with the slab held still, so by the reduced mass the stretch of a bond to one of its atoms is too low, by up to about half where that atom is much the lighter. Reactants and products are each at their lowest found, and apart, from runs that aren't among those timed here. For a metal complex that any cycle doses, a whole silane, H2, O2, O3 and N2O, that is only among the forms in which it lands from the gas. Free molecules and solids were relaxed in rev-vdW-DF2 too, in cells and meshes of their own, and each method has one cutoff for them and the slab. Atoms count as bonded within 1.22 times the sum of their covalent radii plus 0.1 Å, and hollows of different stacking aren't told apart.", "search": "The learned potential PET-MAD began 18 scans and 40 guesses with the bonds half made, and refined the lowest, which it also tried at 24 other places. Another learned potential climbed from 32 copies of the lowest tops. DFT tried 4 of the lowest paths, and a lower one may exist. Moves between sites and conformers are taken to be faster than the step. One calculator jumped between all these structures, which is the likely cause of any warning on its trajectory's energy.", "known_errors": ["Against 15 barriers of small molecules on Ru, Rh, Ir and NiAl, derived from measurements (three are those of functionals that match molecular beams, one of them RPBE), the mean absolute error was 0.41 eV (46% of the mean size) in rev-vdW-DF2, 0.50 (55%) in r²SCAN+rVV10, 0.35 (39%) in optB88-vdW and 0.16 (18%) in RPBE. On average rev-vdW-DF2 put the 7 from the gas 0.56 eV (77%) too low, the 5 splittings on the surface 0.29 eV (31%) too low and the 3 recombinations 0.28 eV (22%) too high. In rev-vdW-DF2, 29 differences between them of over 0.2 eV (0.87 on average) were 58% off, and 86% had the right sign. So rev-vdW-DF2 missed our pass mark (0.2 eV and 25%, with differences under 50% off and 85% right in sign). RPBE met it. Trends between faces are barely tested. No measured case had a halogen, a precursor or a large ligand, or was on Mo or a silicide.", "A random 162 steps were searched again on PET-MAD alone, about three times as hard and from another seed. In rev-vdW-DF2 its top was over 0.1 eV lower (about 14% of a typical barrier) in 24, and that much higher in 11. Only 10 of the lower ones were converged saddles that lead to the products, and those were at most 0.5 eV lower.", "As a test of the program alone, VASP made r²SCAN+rVV10 single points on the same structures for 1099 steps of smaller fragments without spin. Its barriers differed from our DFT code's by a mean 0.004 eV (0.6% of their mean size), and by at most 0.03."], "outcome": "The top is a saddle that was converged on DFT's forces, with a negative curvature along its mode. DFT relaxations from its two sides gave the structures before and after it. Those could stop at 0.05 eV/Å, so either may be a shelf and no true minimum. It's the highest point of a path of several stages, not all of which DFT followed.", "top_above_the_reactants_eV": {"rev-vdW-DF2": 0.35, "r²SCAN+rVV10": 0.33, "optB88-vdW": 0.36, "RPBE": 0.62, "range": "0.29 eV, 70% of their mean size (0.03 eV without RPBE)"}, "top_above_the_free_molecule_eV": {"rev-vdW-DF2": 0.01, "r²SCAN+rVV10": -0.04, "optB88-vdW": 0.0, "RPBE": 0.78, "range": "0.82 eV, 395% of their mean size (0.05 eV without RPBE)", "signs": "differ, but only by RPBE's"}, "reaction_energy_eV": {"rev-vdW-DF2": -0.85, "r²SCAN+rVV10": -0.97, "optB88-vdW": -0.8, "RPBE": -0.68, "range": "0.29 eV, 35% of their mean size (0.17 eV without RPBE)", "signs": "agree"}, "rates": {"about": "By transition-state theory, at kT/h over the highest in free energy of the top and the two sides, with no tunnelling, diffusion or count of equivalent paths. Where two fragments meet, a constant is per site, and is to be multiplied by both coverages. The adsorbate's atoms vibrate harmonically on a rigid slab, with imaginary modes and those under 50 cm⁻¹ raised to that, which understates the entropy of what is loosely bound.", "°C": [200, 300, 400], "forward": {"rev-vdW-DF2_zero_point_change_to_the_top_eV": -0.06, "rev-vdW-DF2_prefactor_over_the_top_at_300_°C_per_s": "3.6e+11", "log10_rate_constant_per_s": {"rev-vdW-DF2": [8.4, 9.0, 9.4], "r²SCAN+rVV10": [8.6, 9.1, 9.5], "optB88-vdW": [8.3, 8.9, 9.3], "RPBE": [5.5, 6.6, 7.4], "range": [3.1, 2.5, 2.1], "range_without_RPBE": [0.3, 0.2, 0.2]}}, "backward": {"rev-vdW-DF2_zero_point_change_to_the_top_eV": -0.02, "rev-vdW-DF2_prefactor_over_the_top_at_300_°C_per_s": "2.7e+12", "log10_rate_constant_per_s": {"rev-vdW-DF2": [-0.1, 2.1, 3.6], "r²SCAN+rVV10": [-1.3, 1.1, 2.8], "optB88-vdW": [0.3, 2.4, 3.9], "RPBE": [-1.1, 1.2, 2.9], "range": [1.6, 1.3, 1.1], "range_without_RPBE": [1.6, 1.3, 1.1]}}, "from_the_gas": {"about": "Of an ideal gas that is trapped at every collision, and then either leaves or takes this step, on 15 sites a nm².", "collisions_per_site_and_s_at_10_Pa": [9800.0, 8900.0, 8200.0], "log10_chance_per_collision": {"rev-vdW-DF2": [-4.4, -4.2, -4.1], "r²SCAN+rVV10": [-3.9, -3.8, -3.8], "optB88-vdW": [-4.3, -4.2, -4.1], "RPBE": [-12.5, -11.0, -9.9], "range": [8.6, 7.2, 6.1], "range_without_RPBE": [0.5, 0.4, 0.3]}}}, "in_rev-vdW-DF2": {"apart": {"SiH2F2*": "Si to 1 Zr; H to 1 Zr", "F*": "F to 1 Si and 1 Zr", "SiH2F*": "Si to 1 Si and 1 Zr; H to 1 Zr"}, "along_the_path": {"before": {"eV_against_the_top_on_the_structures_mesh": -0.16, "parting_Si2–F5_Å": 1.65, "bonded": "Si to 1 Si and 1 Zr; H to 1 Zr"}, "top": {"eV_against_the_top_on_the_structures_mesh": 0.0, "parting_Si2–F5_Å": 2.01, "bonded": "Si to 1 Si and 1 Zr; H to 1 Zr; F to 1 Zr"}, "after": {"eV_against_the_top_on_the_structures_mesh": -0.37, "parting_Si2–F5_Å": 3.28, "bonded": "Si to 1 Si and 1 Zr; H to 1 Zr; F to 1 Zr"}}, "at_the_top": {"bonds_to_the_slab_Å": {"Si2–Si(s)": [2.32], "Si2–Zr(s)": [3.12], "H4–Zr(s)": [2.13], "F5–Zr(s)": [2.33]}, "own_bonds_Å": {"F1–Si2": 1.63, "Si2–H3": 1.48, "Si2–H4": 1.64, "Si2–F5": 2.01}, "bader_charge_e": -0.71, "bader_charges_e": {"F1": -0.87, "Si2": 2.25, "H3": -0.62, "H4": -0.65, "F5": -0.82}, "work_function_eV": {"clean": 4.95, "with_it": 5.1}, "d_band_centre_of_the_bonded_atoms_when_clean_eV": 1.3, "largest_move_of_a_slab_atom_Å": 0.35, "wavenumbers_cm-1": "123i 82 96 133 166 263 313 326 590 746 790 811 1118 1450 2196", "structure_Å": "F1 0.00 0.00 1.77; Si2 1.30 0.87 1.32; H3 2.06 1.26 2.53; H4 0.37 2.21 1.10; F5 2.17 -0.91 0.96; Zr(s) 0.03 2.55 -0.98; Si(s) 2.39 1.10 -0.72; Zr(s) 2.91 -1.60 -1.13"}}, "notes": ["SiH2F2* is taken as it lands from the gas, with no full bond from its Si to the slab. A form with one may be much lower, and may be the one in which it lands on another face.", "In RPBE the reactant lies above the free molecule at this structure, so that method's rates here mean little."], "run_times": ["a search for a fragment's poses with the learned potential PET-MAD (59 atoms): 358 s on 16 vCPUs (AMD EPYC).", "a search for a step's saddles with the learned potential PET-MAD (59 atoms): 2,080 s on 16 vCPUs (Intel Xeon).", "rev-vdW-DF2 search for a saddle and its ends in our DFT code, with the learned potential PET-MAD choosing the steps, 2 runs (59 atoms): 165 to 676 s each on 16 vCPUs (AMD EPYC, Intel Xeon).", "rev-vdW-DF2 relaxation of a slab in our DFT code (54 atoms): 18 s on 16 vCPUs (AMD EPYC).", "rev-vdW-DF2 single point on a slab in our DFT code, with a search for lower electronic states, 3 runs (54 to 59 atoms): 11 to 115 s each on 16 vCPUs (AMD EPYC).", "r²SCAN+rVV10 single point on a slab in our DFT code, with a search for lower electronic states, 2 runs (54 to 59 atoms): 105 to 117 s each on 16 vCPUs (Intel Xeon).", "optB88-vdW single point on a slab in our DFT code, with a search for lower electronic states, 2 runs (54 to 59 atoms): 26 to 50 s each on 16 vCPUs (AMD EPYC, Intel Xeon).", "RPBE single point on a slab in our DFT code, with a search for lower electronic states, 2 runs (54 to 59 atoms): 13 to 16 s each on 16 vCPUs (AMD EPYC).", "searches for saddles and their ends with a learned potential, and not DFT (59 atoms): 13 s on one shared H100.", "rev-vdW-DF2 force constants of an adsorbate by finite differences in our DFT code (59 atoms): 417 s on 16 vCPUs (Intel Xeon)."]}